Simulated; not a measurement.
{"formula": "BaV2(P2O7)2", "space_group": "P-1", "property": "band gap and magnetic moments under pressure", "method": {"name": "r²SCAN+U (U = 1 eV on V), from cells of slightly less and more volume with the shape and atoms relaxed, at 0 K", "program": "dft", "known_error": "In our tests of r²SCAN on nine mostly stiff crystals without moments, the gap's dE/d ln V was on average 1.0 eV from the measured one and its dE/dP 7 meV per GPa, though a soft crystal's error per GPa can be many times that, and those tests say nothing of a magnet's slopes."}, "notes": ["The remaining notes are on the crystal's structure and ground state.", "In our tests on oxides, the gap in r²SCAN with a U missed measured ones by 0.5 eV on average, and was about as often too wide as too narrow.", "r²SCAN+U can choose the wrong magnetic order, or give one to a crystal that really has none."], "caution": "Some of these results are doubtful; see the notes after them.", "structure": {"cell": {"a": 6.158, "b": 6.31, "c": 7.912, "alpha": 96.44, "beta": 101.26, "gamma": 105.72}, "sites": [["Ba", "1a", 0, 0, 0], ["V", "2i", 0.3789, 0.6946, 0.2296], ["P", "2i", 0.1854, 0.47, 0.8096], ["P", "2i", 0.4792, 0.2468, 0.3341], ["O", "2i", 0.0628, 0.6764, 0.2612], ["O", "2i", 0.2176, 0.6462, 0.9674], ["O", "2i", 0.261, 0.601, 0.6589], ["O", "2i", 0.3108, 0.3609, 0.2429], ["O", "2i", 0.3355, 0.3144, 0.8463], ["O", "2i", 0.4327, 0.0233, 0.2175], ["O", "2i", 0.472, 0.2314, 0.521]], "relaxed_in": "r²SCAN+U (U = 1 eV on V)", "starting_structure": "a calculated one from the Materials Project"}, "values": {"gap_slope_with_pressure_meV_per_GPa": 6.3, "gap_slope_with_log_volume_eV": -0.34, "least_direct_gap_slope_with_log_volume_eV": -0.2, "log_moment_slope_with_log_volume": 0.03, "hydrostatic_bulk_modulus_GPa": 53.7}, "ground_state": {"method": "r²SCAN+U", "program": "dft", "energy_above_hull_meV_per_atom": 0, "band_gap_eV": 1.57, "magnetic_order": "ferromagnetic", "kind_of_order_is_decided_in_this_method": false}, "notes_on_the_results": {"notes": ["With 2% less and more volume (steps of 0.02 in ln V), and the shape and atoms relaxed, in the same magnetic order, the pressure changes by +1.10 and −1.05 GPa, which is a bulk modulus of 53.7 GPa. Each 1% of volume changes a by 0.24%, b by 0.24% and c by 0.50%, and the angles too.", "The r²SCAN+U gap changes by +7 meV when squeezed and by −7 meV when stretched, so dE/d ln V is −0.34 eV and dE/dP is 6.3 meV per GPa.", "The least direct gap changes by +4 meV when squeezed and by −4 meV when stretched, so its dE/d ln V is −0.20 eV and its dE/dP is 3.7 meV per GPa.", "The integral of the spin density's size, which is 0.20 μB per atom, changes by −0.07% when squeezed and by +0.07% when stretched, so d ln m/d ln V is 0.03. The net moment doesn't change.", "A slope of under 1 eV in the volume is within the method's error, so even its sign is unsure.", "The remaining notes are on the crystal's structure and ground state.", "The magnetic order is undecided, since the lowest states are too close to rank with confidence.", "The gap depends on the order: in r²SCAN+U and on the same k-points, another state, with opposed spins and no net moment, has a gap that is 0.18 eV wider."]}, "run_times": {"this_property": ["r²SCAN+U relaxation in a fixed cell, 9 runs (21 atoms, 120 k-points, spin-polarised): from 53 s (4 steps) to 2.0 min (6 steps) on 16 vCPUs (AMD EPYC), summing to 13 min.", "r²SCAN+U single point with band energies, 3 runs (21 atoms, 120 k-points, bands at 94 k-points, spin-polarised): 37 to 43 s each on 16 vCPUs (AMD EPYC), summing to 2.0 min.", "Together these used 3.9 vCPU-hours."]}}